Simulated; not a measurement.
{"formula": "As2Te3", "space_group": "C2/m", "property": "a dopant's or impurity's charge states, levels and formation energy", "of": {"defect": "Br on Te's site", "site": ["Te", "4i", 0.1283, 0, 0.9679]}, "series": ["Guests on Te's site in As2Te3 (C2/m)", "Br on Te's site in different crystals"], "results": {"r²SCAN+rVV10": {"method": {"name": "r²SCAN+rVV10 supercell at one k-point, searched from several starting structures in PBEsol, corrected for its size, and set against HSE06's band edges", "program": "VASP 6.6.1 for the supercells and the alignment of the band edges, and our DFT code for the host's permittivities, gap in HSE06 and competing phases, with our own scripts for the search, the relaxations and the size correction", "known_error": "As it's run here, 16 levels of single donors were 0.12 eV from measured ones on average, or 39% of their mean depth. It gave no value for 4 more, which may be the harder ones. For impurities of all sorts it missed our pass mark in Ge, since it lacked over a fifth of the levels and it often mistook the change from one guest to another: 29 levels were 24% of the gap off on average, and mostly too high. The tests of the method as it's run here weren't blind: the calculation, and our rules for which values count, were refined after results on those cases had been seen, though nothing was fitted to them. With earlier builds and no larger supercell, a blind test missed our pass mark on 20 donors, whose depths were 0.15 eV from measured ones on average (75% of the mean depth). Formation energies were checked only for 8 interstitial 3d metals in Si, and were 0.43 eV (16%) from measured ones on average, and mostly too low.", "formation_energies": "They are VASP's, and aren't shifted to our DFT code's, since no repeat in that code gave one. Only one of the host's elements is set by our DFT code's formation energy of the host. VASP's PAW files here are lighter, and on 247 binary compounds such files' formation energies differed from our DFT code's by 2% on average, but by up to 0.6 eV an ion in oxides."}, "values": {"stable_charges": null, "transition_levels": null, "formation_energy_with_fermi_level_at_valence_band_top_eV": null, "formation_energy_with_fermi_level_in_mid_gap_eV": null}}, "HSE06": {"method": {"name": "HSE06 supercell at one k-point, with the atoms relaxed from where r²SCAN+rVV10 left them after a search in PBEsol, and corrected for its size", "program": "Our DFT code, after the semilocal runs in VASP 6.6.1, with our own scripts for the search, the relaxations and the size correction", "known_error": "As it's run here, 19 levels of single donors were 0.10 eV from measured ones on average, or 32% of their mean depth. It gave no value for 1 more, which may be the harder ones. For impurities of all sorts it missed our pass mark in Ge, since it lacked over a fifth of the levels and it often mistook the change from one guest to another: 30 levels were 24% of the gap off on average, and mostly too high. The tests of the method as it's run here weren't blind: the calculation, and our rules for which values count, were refined after results on those cases had been seen, though nothing was fitted to them. With an earlier build of VASP, no larger supercell and the atoms held, a blind test missed our pass mark on 20 donors, whose depths were 0.13 eV from measured ones on average (59% of the mean depth)."}, "values": {"stable_charges": null, "transition_levels": null}}, "DD-RSH-CAM": {"method": {"name": "DD-RSH-CAM supercell at one k-point, with the atoms relaxed from where r²SCAN+rVV10 left them after a search in PBEsol, and corrected for its size", "program": "Our DFT code, after the semilocal runs in VASP 6.6.1, with our own scripts for the search, the relaxations and the size correction", "known_error": "As it's run here, 20 levels of single donors were 0.15 eV from measured ones on average, or 50% of their mean depth, and mostly too deep. For impurities of all sorts it missed our pass mark in Ge, since it lacked over a fifth of the levels and it often mistook the change from one guest to another: 30 levels were 23% of the gap off on average, and mostly too high. The tests of the method as it's run here weren't blind: the calculation, and our rules for which values count, were refined after results on those cases had been seen, though nothing was fitted to them. With an earlier build of VASP, no larger supercell and the atoms held, a blind test missed our pass mark on 17 donors, whose depths were 0.19 eV from measured ones on average (79% of the mean depth)."}, "values": {"stable_charges": null, "transition_levels": null}}}, "explaining_quantities": {"about": "These are for the first supercell, and the charges that came out stable, except those whose energy is only an estimate. Each functional relaxes from the last one's structure, and stops once it's predicted to gain under 8 meV more (16 in r²SCAN, after its first step), so distances may be a few hundredths of an Å off its own minimum, or still the last one's. One k-point can split bonds that should be equal, by as much as 6% for a soft centre in a narrow gap, and so a splitting of that size doesn't show a real distortion. A guest's move off its site may be false too. Orbitals are Kohn–Sham ones at the supercell's one k-point, which misses the band edges, and count from that functional's own valence-band top with no correction for the cell's charge, so they aren't transition levels. The nearest atoms needn't all be bonded.", "host_band_edges_on_r²SCAN+rVV10's_structure_with_the_mean_potentials_aligned": {"r²SCAN+rVV10": {"valence_band_top_eV": 0.0, "conduction_band_bottom_eV": 0.52}, "HSE06": {"valence_band_top_eV": -0.15, "conduction_band_bottom_eV": 0.61}}, "r²SCAN+rVV10": {"moments_and_shares": "within VASP's atomic spheres", "nearest_atoms_of_the_replaced_atom_Å": {"As": [2.73, 2.83, 2.83]}, "by_charge": {"+1": {"is_settled": false, "nearest_atoms_Å": {"As": [3.06, 3.06]}, "guest_off_its_site_Å": 0.1, "largest_move_of_a_host_atom_Å": 0.21, "the_cell's_moment_μB": 0, "highest_filled_orbital": {"eV": -0.15, "percent_on_the_guest": 1}, "lowest_empty_orbital": {"eV": 0.64, "percent_on_the_guest": 1}}}}, "HSE06": {"moments_and_shares": "Hirshfeld's and Voronoi's, in our DFT code", "nearest_atoms_of_the_replaced_atom_Å": {"As": [2.7, 2.82, 2.82]}, "by_charge": {"+1": {"is_settled": false, "nearest_atoms_Å": {"As": [3.04, 3.04]}, "guest_off_its_site_Å": 0.09, "largest_move_of_a_host_atom_Å": 0.23, "the_cell's_moment_μB": 0, "highest_filled_orbital": {"eV": -0.17, "percent_on_the_guest": 1}, "lowest_empty_orbital": {"eV": 0.92, "percent_on_the_guest": 1}}}}}, "structure": {"host": {"relaxed_in": "r²SCAN+rVV10", "relaxed_by": "our DFT code", "cell": {"a": 14.613, "b": 4.022, "c": 9.989, "beta": 94.73}, "sites": [["As", "4i", 0.1175, 0, 0.4386], ["As", "4i", 0.2951, 0, 0.8586], ["Te", "4i", 0.1283, 0, 0.9679], ["Te", "4i", 0.2785, 0, 0.3361], ["Te", "4i", 0.4653, 0, 0.7121]], "starting_structure": "a measured one from the Crystallography Open Database"}, "defect_in_r²SCAN+rVV10": {"supercell_vectors_Å": [[-0.856, 0.0, 9.952], [7.307, -10.054, 0.024], [7.307, 10.054, 0.024]], "the_16_nearest_atoms_from_the_guest_by_charge_Å": {"+1, not settled": [["As", 2.6, 0.0, -0.96], ["As", 1.01, -2.13, 1.94], ["As", 1.01, 2.13, 1.94], ["Te", -2.14, 1.98, -2.23], ["Te", -2.14, -1.99, -2.23], ["Te", 1.67, -2.02, -2.9], ["Te", 1.67, 2.02, -2.9], ["Te", -0.04, 4.0, 0.1], ["Te", -0.04, -4.0, 0.1], ["Te", -3.94, 0.0, 0.77], ["Te", 3.48, -2.05, 0.8], ["Te", 3.48, 2.04, 0.8], ["Te", -1.78, -2.01, 3.18], ["Te", -1.78, 2.01, 3.19], ["Te", 1.72, 0.0, 3.85], ["As", -0.75, 0.0, 4.67]]}}}, "notes": {"on all the methods": ["Charges from +1 to −1 were calculated, in a supercell of 50 atoms whose images lie 10.0 Å apart. There, at one mean-value k-point, away from Γ, VASP relaxed 34 defect structures with PBEsol, and then, with r²SCAN+rVV10, the best at each charge that the defect held. A relaxation stops, often at its first step in the second functional, once it is predicted to gain under 4 meV more in the first or 8 meV in the second (16 after its first step), and that gain is counted. One that runs out of steps may have up to 50 meV left. The size correction (after Kumagai and Oba) uses a static permittivity of 21 to 140 by axis. Each of three sites of Te had its own search through the charges. The numbers here are for the site Te1, on which the defect costs least in PBEsol at a charge of +1.", "An element's sites are numbered in the order in which the structure lists them.", "Every value leaves out spin–orbit coupling, which in r²SCAN+rVV10 narrows the host's gap by 0.14 eV (26%).", "The host was relaxed with its symmetry kept. On a coarser k-mesh that both codes took, VASP's gap with the supercell's PAW files differs from our DFT code's in HSE06 by −0.042 eV (−5.5%), and in DD-RSH-CAM by −0.019 eV (−3.1%). The conduction-band bottom is set by our DFT code's gap, so depths below it from VASP's cells would change by as much against VASP's own.", "DD-RSH-CAM's share of exact exchange comes from the electronic permittivity in r²SCAN, and wasn't made self-consistent. Fitted to the screening in the random-phase approximation on r²SCAN's bands, its inverse range is 1.20 Å⁻¹.", "The search can miss a lower structure. In the quickest 59 settled defects of a random sample, twelve further random starting structures at each charge that they held lowered the least energy at some Fermi level by over 0.1 eV in 8, in r²SCAN's first supercell, and by up to 1.3 eV (26% of that gap). This record's search had no such random structures.", "These energies are the first supercell's alone, at one k-point. ", "To scale any error here, 0.1 eV is 13% of this crystal's gap in HSE06. The tests and other runs of ours that the methods' notes cite mostly used earlier builds of the programs."], "on r²SCAN+rVV10": ["The band edges are HSE06's, by our DFT code, 0.8 eV apart, with the top placed by VASP. Aligned by the mean electrostatic potential, HSE06's valence-band top lies 0.15 eV below r²SCAN+rVV10's, and its conduction-band bottom 0.09 eV above r²SCAN+rVV10's, whose gap is 0.52 eV with the supercell's settings. Unless it is said below, a deep level stays put while those edges move, so its depth changes by that edge's shift.", "The defect's levels aren't settled, since at a charge of −1 a rearrangement reached the far half of the cell. Started from the same rearrangement, the perfect supercell gains nothing that matters in PBEsol, so the rearrangement is the defect's own, and reaches too far for this cell.", "The study goes on without counting those runs of the defect, so none of the numbers below is settled. As the Fermi level rises through the gap, the defect's charge goes from +1 to 0. (+1/0) is shallow: no deeper state of its electron was found, and a hydrogen-like model with a calculated band mass of 0.18 free-electron masses binds it by under 0.01 eV.", "Formation energy, not settled: 0.56 eV with the Fermi level in mid-gap (0.18 eV at the valence-band top and 0.94 eV at the conduction-band bottom), under the conditions of growth that favour the defect most, with chemical potentials, counted from the elements at 0 K, of −1.08 eV for Br and −0.01 eV for Te, in equilibrium with elemental As and Br₂ gas at 1000 K and 1 bar.", "At a charge of −1 at least one starting structure didn't settle, or moved atoms too far out for this cell, and is left out. At a charge of −1 the extra electrons spread widely from each of the search's usual starting structures that settled in PBEsol, whose conduction band lies too low. So four distorted starting structures were relaxed again at a k-point where that band lies 0.27 eV higher. The lowest structure that kept those electrons localised was relaxed in r²SCAN+rVV10 at the usual k-point, and kept them there too.", "The levels on the other sites are only for information, and are from r²SCAN+rVV10's energies, counted from HSE06's valence-band top. On Te3 it costs 0.09 eV more in mid-gap, and has (+1/0) shallow, under 0.01 eV from the conduction-band bottom by a hydrogen-like model. On Te2 it costs 0.23 eV more in mid-gap, and has (+1/−1) at 0.51 eV.", "These further numbers aren't settled. Another state at a charge of −1 isn't counted, since a rearrangement reached the far half of the cell, and some of the charge is in a band. If it is counted, then by r²SCAN+rVV10's own states, at +1 and −1, the uncounted state at a charge of −1 misses being stable by 0.03 eV. A carrier in a wide orbital is counted from its band edge there, and moves with it from r²SCAN to HSE06. The energy of so spread an electron depends on the cell. At its one k-point, the perfect crystal's lowest empty level lies 0.09 eV above the conduction-band bottom.", "The chemical potentials rest on energies at 0 K in r²SCAN+rVV10, by our DFT code, of the elements, the host and any competing phases, each relaxed within its symmetry and searched for lower magnetic states in small cells. Those phases were picked from lists of known and predicted crystals by earlier calculations and learned potentials' estimates, so one may have been missed. Unmeasured cells that seem to be only the host with a little of the guest weren't counted.", "Only the nearest neighbours are listed, so longer bonds may be left out."], "on HSE06": ["The defect's levels aren't settled, since at a charge of −1 a rearrangement reached the far half of the cell. Started from the same rearrangement, the perfect supercell gains nothing that matters in PBEsol, so the rearrangement is the defect's own, and reaches too far for this cell. The study goes on without counting those runs of the defect, so none of the numbers below is settled.", "Our DFT code then relaxed the perfect cell and four of the defect's structures in HSE06, on the same lattice but without dispersion forces. The perfect cell's atoms moved by up to 0.03 Å, which gained 0.08 eV, and the defect's structures were given the same moves beforehand. The valence-band top and the gap of 0.73 eV are HSE06's by our DFT code for the crystal's own cell, whose atoms were relaxed likewise, but on a k-mesh and with its symmetry kept. That narrowed the gap by 0.03 eV.", "At each structure's end our DFT code searched for a lower electronic state, with the net spin free. The atoms were held in that search, so it can miss a state that is lower only once they have moved. For the states that count it found none more than 0.03 eV lower.", "As the Fermi level rises through the gap, the defect's charge goes from +1 to 0. (+1/0) is shallow: no deeper state of its electron was found, and a hydrogen-like model with a calculated band mass of 0.18 free-electron masses binds it by under 0.01 eV.", "Counting from the valence-band top, the study from r²SCAN+rVV10's energies, in HSE06's gap of 0.76 eV on r²SCAN's structure, has (+1/0) shallow, under 0.01 eV from the conduction-band bottom by a hydrogen-like model.", "In HSE06 some of the charge is in a band at a charge of 0, so that state is left out.", "The defect's own relaxation in HSE06 gained 0.02 eV at +1 and 0.14 eV at −1.", "At a charge of −1 at least one starting structure didn't settle, or moved atoms too far out for this cell, and is left out. At a charge of −1 the extra electrons spread widely from each of the search's usual starting structures that settled in PBEsol, whose conduction band lies too low. So four distorted starting structures were relaxed again at a k-point where that band lies 0.27 eV higher. The lowest structure that kept those electrons localised was relaxed in r²SCAN+rVV10 at the usual k-point, and kept them there too.", "The levels on the other sites are only for information, and are from r²SCAN+rVV10's energies, counted from HSE06's valence-band top. On Te3 it costs 0.09 eV more in mid-gap, and has (+1/0) shallow, under 0.01 eV from the conduction-band bottom by a hydrogen-like model. On Te2 it costs 0.23 eV more in mid-gap, and has (+1/−1) at 0.51 eV.", "These further numbers aren't settled. Another state at a charge of −1 isn't counted, since a rearrangement reached the far half of the cell before the hybrid's own relaxation, and some of the charge is in a band. A state at a charge of 0 isn't counted, since some of the charge is in a band. If they are counted, then by HSE06's own states, at +1, 0 and −1, (+1/−1) lies 0.01 eV below the conduction-band bottom, and (+1/0) lies 0.01 eV inside the conduction band. The energy of so spread an electron depends on the cell. At its one k-point, the perfect crystal's lowest empty level lies 0.16 eV above the conduction-band bottom, and the electron gains up to 0.09 eV by exchange with itself.", "Only the nearest neighbours are listed, so longer bonds may be left out."], "on DD-RSH-CAM": ["The defect's levels aren't settled, since at a charge of −1 a rearrangement reached the far half of the cell. Started from the same rearrangement, the perfect supercell gains nothing that matters in PBEsol, so the rearrangement is the defect's own, and reaches too far for this cell. The study goes on without counting those runs of the defect, so none of the numbers below is settled.", "Our DFT code then relaxed the perfect cell and four of the defect's structures in DD-RSH-CAM, on the same lattice but without dispersion forces. The perfect cell's atoms moved by up to 0.02 Å, which gained 0.01 eV, and the defect's structures were given the same moves beforehand. The valence-band top and the gap of 0.60 eV are DD-RSH-CAM's by our DFT code for the crystal's own cell, whose atoms were relaxed likewise, but on a k-mesh and with its symmetry kept. That hardly changed the gap. DD-RSH-CAM's share of exact exchange falls from 100% at short range to 3% at long range, which is the inverse of the crystal's electronic permittivity, and is half way between at 0.4 Å.", "At each structure's end our DFT code searched for a lower electronic state, with the net spin free. The atoms were held in that search, so it can miss a state that is lower only once they have moved. For the states that count it found none more than 0.03 eV lower.", "Its levels in DD-RSH-CAM aren't settled, since not every run finished soundly.", "Counting from the valence-band top, the study from r²SCAN+rVV10's energies, in HSE06's gap of 0.8 eV, has (+1/0) shallow, under 0.01 eV from the conduction-band bottom by a hydrogen-like model.", "These further numbers aren't settled. A state at a charge of −1 isn't counted, since a rearrangement reached the far half of the cell before the hybrid's own relaxation, and some of the charge is in a band. A state at a charge of −1 isn't counted, since in the hybrid even the atoms far from the defect moved a long way. If they are counted, then by DD-RSH-CAM's own states, at +1, 0 and −1, the charge is +1 throughout the gap, the uncounted state at a charge of −1 misses being stable by 0.01 eV and the uncounted state at a charge of −1 misses being stable by 0.26 eV. The energy of so spread an electron depends on the cell. At its one k-point, the perfect crystal's lowest empty level lies 0.14 eV above the conduction-band bottom, and the electron gains up to 0.06 eV by exchange with itself."]}, "run_times": ["HSE06 single point, with a search for lower states, in our DFT code (50 atoms): 183 s on 8 vCPUs (AMD EPYC).", "HSE06 relaxation, with a search for lower states, in our DFT code, 6 runs (50 atoms): 180 to 699 s each on 8 vCPUs (AMD EPYC, Intel Xeon).", "HSE06 band edges of the host in our DFT code (10 atoms): 23 s on 16 vCPUs (AMD EPYC).", "HSE06 relaxation of the host's own cell in our DFT code (10 atoms): 131 s on 8 vCPUs (Intel Xeon).", "HSE06 band edges of the host in our DFT code (10 atoms): 117 s on 8 vCPUs (Intel Xeon).", "DD-RSH-CAM single point, with a search for lower states, in our DFT code (50 atoms): 211 s on 8 vCPUs (AMD EPYC).", "DD-RSH-CAM relaxation, with a search for lower states, in our DFT code, 5 runs (50 atoms): 169 to 780 s each on 8 vCPUs (AMD EPYC, Intel Xeon).", "DD-RSH-CAM band edges of the host in our DFT code (10 atoms): 25 s on 16 vCPUs (AMD EPYC).", "DD-RSH-CAM relaxation of the host's own cell in our DFT code (10 atoms): 118 s on 8 vCPUs (Intel Xeon).", "DD-RSH-CAM band edges of the host in our DFT code (10 atoms): 53 s on 8 vCPUs (AMD EPYC)."]}